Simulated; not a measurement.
{"formula": "Cs3As2Br9", "space_group": "P-3m1", "property": "spin–orbit splittings at the band edges", "method": {"name": "r²SCAN with spin–orbit coupling", "program": "dft", "known_error": "In our tests on 11 semiconductors with no atom heavier than tellurium, r²SCAN's split-off energies were typically 5% under the measured ones (in Carrier and Wei, arXiv:cond-mat/0403409), while its gaps are usually too narrow, and its spin splittings have had only one test against measurement (Sakano et al., arXiv:1205.3005)."}, "notes": ["The bands, and so the gap, were made self-consistent with spin–orbit coupling, with no atom moved.", "The crystal has an inversion, which with time reversal keeps every level twofold, so no band's spins are split.", "Coordinates of k are in the reciprocal axes of the conventional cell.", "The remaining notes are on the crystal's structure and ground state.", "The gap of a halide in r²SCAN+rVV10 is typically 25 to 35% too narrow, by our tests."], "values": {"r²SCAN_gap_without_the_coupling_eV": 2.12, "r²SCAN_gap_with_the_coupling_eV": 2.07, "valence_top_at": "near k = (0.04, 0.04, 0)", "conduction_bottom_at": "Γ", "valence_spin_splitting_meV": 0, "valence_spin_splitting_coefficient_α_eV_Å": 0, "conduction_spin_splitting_meV": 0, "conduction_spin_splitting_coefficient_α_eV_Å": 0}, "structure": {"cell": {"a": 7.634, "c": 9.359}, "sites": [["Cs", "1a", 0, 0, 0], ["Cs", "2d", "1/3", "2/3", 0.3245], ["As", "2d", "1/3", "2/3", 0.8114], ["Br", "3e", 0.5, 0, 0], ["Br", "6i", 0.1735, 0.8265, 0.6674]], "relaxed_in": "r²SCAN+rVV10", "starting_structure": "a calculated one, made by putting other elements into a structure from the Materials Project or the Crystallography Open Database and relaxing it with the learned potential PET-OMat"}, "ground_state": {"method": "r²SCAN+rVV10", "program": "dft", "energy_above_hull_meV_per_atom": 0, "magnetic_order": "none"}, "notes_on_the_results": {"notes": ["Without the coupling, neither edge is a threefold level that lies clear of the other bands, so no split-off energy is given."]}, "run_times": {"this_property": ["r²SCAN single point, 2 runs (14 atoms): 9 s (18 k-points) and 15 s (100 k-points) on 4 vCPUs (AMD EPYC).", "r²SCAN single point with band energies, 2 runs (14 atoms, 18 k-points): 12 s (bands at 24 k-points) and 18 s (bands at 15 k-points) on 4 vCPUs (AMD EPYC).", "r²SCAN+SOC single point with band energies (14 atoms, 18 k-points, with a search for the band edges over many further k-points): 11 s on 16 vCPUs (AMD EPYC).", "Together these used 6.5 vCPU-minutes."]}}